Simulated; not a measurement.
{"material": "amorphous SiO₂/largely crystalline HfO₂ with an oxide layer of P, at 10.9×10¹⁴ cations/cm²", "family": "thinner and thicker dipole layers between amorphous silica and largely crystalline hafnia", "design": {"dopant": "P", "codopant": null, "share": 50, "cations": 12}, "added_cations_1e14_per_cm2": {"P": 10.88}, "method": "Learned potentials made this structure. NEP89 quenched the two films, and PET-MAD relaxed them, and then, with every mass set to 25 u, melted the middle of the stack at 5000 K, held it at 3200 K for 4.5 ps, cooled it to 1400 K in 9 ps and then to 100 K, and relaxed it. r²SCAN at 500 eV (PAW, Γ point, dipole correction) then relaxed it for up to 12 steps, towards 0.12 eV/Å. Atoms tagged 0 stayed where the potentials put them, and those tagged 2 moved as one body. The undoped stacks' and crystalline oxides' values were calculated beforehand in the DFT code, with the same PAW files. A threshold shift is the vacuum step of a blank, which is the same stack with a layer of HfO₂, less this stack's. In trials with P alone, at eight cations a cell, no chain of bonds joined the silica to the hafnia in 3 of 16 cells. The shift of such a cell is that of two separate faces with the oxide between them, and not of a bonded gate stack. The blank's layer has as many cations as this one. What HSE06 adds to the blank is taken from a blank with eight. No cell was tested for whether bonds still join the silica to the hafnia.", "check_against_measurements": "At this dose the method failed its check. With La, Al and Y, mean shifts from the blank were 0.37 V off, where predicting no shift gives 0.29, though the three came out in the measured order. From the stack with no layer, which wasn't the check's zero, they were 0.20 V off. The measured values were interpolated or scaled from other doses, and the other elements and quantities are unchecked at this one. No measured shift was compared for P.", "limits": "There is no silicon channel, gate metal or fixed charge, and the layer was put at the interface by hand. The potentials have no explicit long-range electrostatics. PET-MAD's energies favour large dipoles more than r²SCAN's do, so it probably exaggerates differences between layers. The slab's free faces can set its gap. The melt's height is fixed by an assumed volume for each oxide, which the added thickness mostly repeats.", "note": "This is one small glass. Its step scatters from glass to glass by 0.6 to 1.2 V, depending on the layer, so only the mean of many is a prediction. A state's shares are as the DFT code divides it among the atoms, and another division would give other shares.", "zero_of_the_shifts": "The blank only adds HfO₂ to HfO₂, which should shift nothing, yet its vacuum step lies 0.41 ± 0.05 V from that of the stack with no layer, for an unknown cause. So the zero of these shifts is unsure by about that much, and those from the blank were mostly more negative than the measured ones.", "threshold_shift_of_all_cells_V": {"mean": -1.039, "standard_error": 0.156, "cells": 119, "mean_from_the_stack_with_no_layer": -0.634}, "r2SCAN": {"vacuum_step_hafnia_less_silica_eV": 0.274, "slab_gap_eV": 3.33, "highest_filled_state_shares": {"O": 0.94, "Si": 0.0, "Hf": 0.06, "P": 0.0}, "lowest_empty_state_shares": {"O": 0.72, "Si": 0.27, "Hf": 0.0, "P": 0.01}, "threshold_shift_V": -2.525, "largest_force_left_eV_per_angstrom": 0.084, "dopants": {"P": {"effective_coordination_number": 3.88, "oxygen_bond_angstrom": 1.53, "share_of_its_oxygens_on_Si": 0.21, "share_of_its_oxygens_on_Hf": 0.65}}, "Si_O_Si_bridges": 44, "oxygens_on_one_Si": 9, "O_O_bonds": 0}, "structure_from_the_learned_potentials": {"cell_angstrom": [10.5, 10.5, 32.0], "elements": "O O O O O Si Si Si Si O Si Si O O O O O O O O Si Si O O Si Si O O O O Si O O Si Si O O Si O O Si Si Si Si O Si O O O O O O Si Si O O O Si O O O O O Si O O O O O Si O O Hf O Hf Hf Hf Hf O O O O O O O O O O O Hf O O O O O O O O O O O O O O Hf Hf Hf O O O O O Hf Hf Hf O O O O O Hf Hf Hf Hf Hf Hf O Hf O Hf Hf O O O O O Hf Hf O O Hf O O O O O O P O O O O O P P O O O O P P O O O O O O O O O O O O P O P O O P O O P P O P P", "tags": "011010011110010011100101011000111100001111111011100001110000000000111001221111211121211221222121121212211212212121211212122122221122111121222112111111111111111111111111111111111111111111", "positions_angstrom": [[1.5, 6.109, 8.529], [10.267, 9.594, 11.702], [2.318, 10.1, 14.144], [9.453, 1.032, 5.202], [8.603, 1.37, 15.226], [4.208, 8.184, 6.208], [9.647, 2.476, 5.997], [7.907, 6.545, 11.844], [0.098, 8.052, 11.355], [3.663, 9.323, 10.483], [8.211, 4.749, 9.36], [3.072, 6.487, 8.396], [7.533, 4.379, 7.899], [9.729, 3.933, 12.698], [8.498, 3.562, 5.584], [2.8, 2.696, 7.522], [2.32, 1.49, 9.856], [0.515, 3.06, 10.701], [4.074, 7.417, 12.42], [9.347, 2.106, 7.56], [7.524, 4.675, 6.312], [9.554, 2.979, 11.347], [7.769, 8.031, 7.641], [2.935, 3.329, 11.763], [6.704, 9.218, 7.671], [0.029, 6.6, 8.767], [6.755, 7.508, 12.335], [3.265, 4.152, 5.437], [8.193, 6.123, 5.928], [9.105, 8.671, 5.401], [1.845, 2.272, 11.153], [3.133, 2.027, 14.065], [9.18, 0.461, 9.7], [6.285, 0.01, 12.324], [9.963, 10.041, 5.714], [0.976, 9.902, 5.194], [5.645, 8.907, 6.486], [2.952, 1.328, 8.386], [5.29, 9.433, 12.87], [1.515, 1.246, 12.37], [5.433, 7.829, 13.281], [3.244, 7.856, 11.12], [9.1, 0.107, 11.271], [3.477, 3.384, 13.27], [9.702, 5.266, 9.084], [2.338, 2.895, 5.965], [7.718, 9.988, 11.79], [3.526, 6.762, 9.934], [3.14, 4.776, 14.153], [3.351, 7.867, 7.561], [0.69, 3.065, 5.833], [9.98, 10.101, 7.336], [4.397, 5.188, 6.075], [4.877, 10.209, 9.835], [5.928, 9.196, 9.118], [5.328, 6.225, 14.051], [5.934, 4.643, 5.872], [2.359, 10.478, 5.81], [3.961, 5.355, 7.644], [3.424, 9.337, 5.388], [2.252, 0.192, 7.442], [2.692, 1.472, 5.215], [4.458, 0.77, 8.65], [8.807, 7.499, 6.534], [10.143, 7.243, 7.397], [4.354, 6.725, 5.46], [10.33, 7.809, 9.792], [8.389, 3.436, 10.33], [7.575, 5.885, 10.377], [9.003, 0.622, 8.118], [7.481, 0.161, 7.688], [9.438, 7.093, 12.039], [3.954, 4.945, 26.377], [5.104, 3.194, 26.802], [5.642, 6.728, 21.218], [6.053, 3.604, 17.404], [7.382, 8.548, 18.718], [8.46, 5.111, 19.716], [10.353, 3.204, 26.806], [7.229, 8.001, 20.685], [3.995, 6.496, 22.392], [9.719, 5.423, 21.099], [2.661, 3.202, 26.752], [4.177, 6.25, 19.528], [5.424, 4.945, 24.988], [7.625, 3.105, 13.74], [6.533, 6.931, 23.025], [5.423, 8.447, 24.985], [10.35, 10.203, 26.8], [8.1, 8.208, 22.69], [7.908, 10.201, 26.751], [7.95, 8.451, 24.794], [5.424, 1.448, 24.983], [2.341, 5.032, 18.15], [2.659, 10.198, 26.748], [8.429, 6.8, 18.476], [1.622, 6.681, 23.213], [2.703, 1.454, 24.793], [1.302, 9.871, 22.958], [2.701, 8.452, 24.788], [0.331, 10.233, 16.905], [5.101, 10.197, 26.798], [5.098, 6.695, 26.8], [9.322, 9.293, 18.694], [9.188, 5.975, 16.745], [1.289, 10.203, 25.275], [4.413, 1.433, 22.912], [7.952, 4.949, 24.796], [10.349, 6.7, 26.802], [9.024, 1.48, 18.113], [7.907, 6.704, 26.751], [7.242, 10.126, 23.116], [6.542, 3.198, 25.276], [7.974, 1.468, 22.481], [1.292, 3.204, 25.277], [3.938, 10.01, 23.177], [7.718, 4.56, 17.495], [7.953, 1.453, 24.795], [3.645, 3.207, 22.873], [7.911, 3.201, 26.753], [2.624, 4.856, 22.616], [3.951, 8.446, 26.374], [9.202, 8.45, 26.379], [9.686, 4.877, 22.986], [6.538, 6.697, 25.276], [9.205, 4.95, 26.38], [2.657, 6.702, 26.744], [3.957, 1.447, 26.376], [6.191, 2.26, 22.768], [10.224, 1.556, 16.494], [6.54, 10.199, 25.276], [0.173, 8.452, 24.989], [8.547, 3.105, 19.908], [0.978, 3.814, 23.056], [9.118, 4.608, 15.05], [9.248, 6.794, 23.329], [9.205, 1.452, 26.38], [3.014, 8.275, 22.746], [0.175, 1.456, 24.989], [2.702, 4.947, 24.791], [1.287, 6.701, 25.273], [6.656, 5.245, 20.462], [1.033, 10.402, 20.487], [0.173, 4.951, 24.987], [2.777, 4.443, 20.537], [6.596, 0.976, 13.648], [5.081, 3.748, 13.49], [10.417, 8.99, 17.704], [5.711, 9.782, 19.109], [9.233, 1.548, 11.994], [10.272, 7.79, 16.824], [1.665, 7.782, 11.596], [5.905, 8.368, 14.879], [7.283, 1.87, 14.682], [1.887, 9.25, 19.872], [4.469, 3.913, 18.655], [0.719, 5.319, 16.276], [0.805, 1.576, 14.761], [7.813, 6.937, 15.607], [1.924, 0.973, 13.888], [4.667, 9.934, 20.179], [6.671, 2.086, 18.558], [10.283, 4.898, 18.412], [4.612, 8.688, 21.068], [6.076, 7.543, 17.353], [0.981, 2.998, 17.29], [7.577, 9.237, 16.634], [2.042, 8.161, 20.866], [10.066, 1.019, 22.196], [4.994, 4.639, 15.92], [7.774, 5.358, 12.994], [4.62, 0.761, 20.887], [7.877, 0.815, 20.374], [0.989, 4.524, 17.535], [9.748, 9.075, 21.682], [6.805, 8.023, 16.077], [5.554, 0.653, 11.017], [8.618, 3.27, 22.864], [8.028, 1.837, 19.253], [3.22, 9.868, 19.365], [6.345, 2.306, 15.768], [4.694, 4.956, 14.484], [8.612, 4.309, 13.696], [1.235, 8.691, 18.583], [3.504, 4.923, 19.301], [0.21, 10.201, 21.933]]}, "structure_after_r2SCAN": {"cell_angstrom": [10.5, 10.5, 32.0], "elements": "O O O O O Si Si Si Si O Si Si O O O O O O O O Si Si O O Si Si O O O O Si O O Si Si O O Si O O Si Si Si Si O Si O O O O O O Si Si O O O Si O O O O O Si O O O O O Si O O Hf O Hf Hf Hf Hf O O O O O O O O O O O Hf O O O O O O O O O O O O O O Hf Hf Hf O O O O O Hf Hf Hf O O O O O Hf Hf Hf Hf Hf Hf O Hf O Hf Hf O O O O O Hf Hf O O Hf O O O O O O P O O O O O P P O O O O P P O O O O O O O O O O O O P O P O O P O O P P O P P", "tags": "011010011110010011100101011000111100001111111011100001110000000000111001221111211121211221222121121212211212212121211212122122221122111121222112111111111111111111111111111111111111111111", "positions_angstrom": [[1.5, 6.109, 8.529], [10.213, 9.53, 11.694], [2.302, 9.897, 13.924], [9.453, 1.032, 5.202], [8.594, 1.274, 15.088], [4.208, 8.184, 6.208], [9.647, 2.476, 5.997], [7.879, 6.487, 11.832], [0.047, 7.992, 11.355], [3.626, 9.29, 10.452], [8.224, 4.715, 9.346], [3.072, 6.487, 8.396], [7.533, 4.379, 7.899], [9.689, 3.884, 12.59], [8.498, 3.562, 5.584], [2.8, 2.696, 7.522], [2.313, 1.452, 9.832], [0.477, 2.981, 10.622], [3.994, 7.381, 12.417], [9.347, 2.106, 7.56], [7.524, 4.675, 6.312], [9.522, 2.898, 11.277], [7.769, 8.031, 7.641], [2.867, 3.266, 11.771], [6.704, 9.218, 7.671], [0.016, 6.565, 8.758], [6.703, 7.431, 12.285], [3.265, 4.152, 5.437], [8.193, 6.123, 5.928], [9.105, 8.671, 5.401], [1.804, 2.218, 11.12], [3.099, 1.831, 13.976], [9.186, 0.43, 9.689], [6.239, -0.074, 12.307], [9.963, 10.041, 5.714], [0.976, 9.902, 5.194], [5.645, 8.907, 6.486], [2.952, 1.328, 8.386], [5.277, 9.335, 12.864], [1.473, 1.127, 12.258], [5.383, 7.717, 13.257], [3.202, 7.831, 11.11], [9.059, 0.048, 11.255], [3.437, 3.236, 13.274], [9.72, 5.203, 9.039], [2.338, 2.895, 5.965], [7.664, 9.93, 11.723], [3.528, 6.742, 9.927], [3.123, 4.599, 14.189], [3.351, 7.867, 7.561], [0.69, 3.065, 5.833], [9.98, 10.101, 7.336], [4.397, 5.188, 6.075], [4.845, 10.182, 9.826], [5.913, 9.184, 9.106], [5.278, 6.046, 13.88], [5.934, 4.643, 5.872], [2.359, 10.478, 5.81], [3.961, 5.355, 7.644], [3.424, 9.337, 5.388], [2.252, 0.192, 7.442], [2.692, 1.472, 5.215], [4.458, 0.77, 8.65], [8.807, 7.499, 6.534], [10.143, 7.243, 7.397], [4.354, 6.725, 5.46], [10.244, 7.742, 9.797], [8.363, 3.368, 10.261], [7.598, 5.855, 10.341], [9.003, 0.622, 8.118], [7.481, 0.161, 7.688], [9.404, 7.035, 12.058], [3.957, 4.381, 26.185], [5.107, 2.63, 26.61], [5.645, 6.273, 20.976], [6.082, 3.483, 17.385], [7.468, 8.321, 18.633], [8.488, 4.864, 19.492], [10.357, 2.64, 26.614], [7.243, 7.551, 20.483], [4.015, 5.984, 22.166], [9.631, 5.106, 20.966], [2.665, 2.638, 26.56], [4.141, 5.9, 19.334], [5.428, 4.381, 24.796], [7.577, 2.994, 13.611], [6.578, 6.362, 22.765], [5.426, 7.883, 24.793], [10.354, 9.639, 26.608], [8.136, 7.659, 22.532], [7.912, 9.637, 26.559], [7.954, 7.887, 24.602], [5.428, 0.884, 24.791], [2.337, 4.816, 17.912], [2.662, 9.634, 26.556], [8.527, 6.61, 18.303], [1.632, 6.149, 23.008], [2.706, 0.89, 24.601], [1.272, 9.292, 22.77], [2.704, 7.888, 24.596], [0.438, 10.068, 16.775], [5.104, 9.633, 26.606], [5.102, 6.131, 26.608], [9.397, 9.091, 18.51], [9.213, 5.848, 16.562], [1.292, 9.64, 25.083], [4.405, 0.915, 22.802], [7.955, 4.386, 24.604], [10.353, 6.136, 26.61], [8.989, 1.196, 17.908], [7.91, 6.14, 26.559], [7.231, 9.576, 22.908], [6.546, 2.634, 25.084], [7.946, 0.971, 22.347], [1.296, 2.64, 25.085], [3.902, 9.482, 22.987], [7.785, 4.378, 17.324], [7.957, 0.889, 24.603], [3.58, 2.644, 22.606], [7.914, 2.637, 26.56], [2.626, 4.339, 22.408], [3.955, 7.882, 26.182], [9.205, 7.886, 26.187], [9.684, 4.382, 22.808], [6.542, 6.133, 25.084], [9.208, 4.386, 26.188], [2.661, 6.138, 26.552], [3.96, 0.883, 26.184], [6.198, 1.82, 22.722], [10.216, 1.353, 16.367], [6.543, 9.635, 25.084], [0.177, 7.888, 24.797], [8.686, 2.852, 19.673], [0.962, 3.332, 22.805], [9.082, 4.442, 14.943], [9.283, 6.287, 23.258], [9.209, 0.889, 26.188], [3.003, 7.743, 22.554], [0.178, 0.892, 24.797], [2.706, 4.383, 24.599], [1.291, 6.137, 25.08], [6.577, 4.825, 19.992], [1.035, 9.937, 20.338], [0.176, 4.387, 24.795], [2.654, 4.105, 20.296], [6.539, 0.88, 13.618], [5.042, 3.577, 13.461], [10.48, 8.798, 17.506], [5.746, 9.464, 18.976], [9.195, 1.49, 11.964], [10.26, 7.671, 16.544], [1.619, 7.735, 11.541], [5.782, 8.16, 14.866], [7.261, 1.787, 14.611], [1.92, 8.824, 19.69], [4.351, 3.552, 18.463], [0.723, 5.148, 16.062], [0.769, 1.349, 14.616], [7.788, 6.788, 15.442], [1.895, 0.78, 13.755], [4.689, 9.52, 20.04], [6.689, 1.913, 18.453], [10.313, 4.748, 18.224], [4.646, 8.228, 20.859], [6.13, 7.302, 17.286], [0.933, 2.82, 17.083], [7.54, 9.066, 16.505], [2.07, 7.684, 20.622], [10.018, 0.44, 22.071], [5.064, 4.561, 15.867], [7.719, 5.265, 12.928], [4.651, 0.321, 20.786], [7.904, 0.545, 20.171], [0.977, 4.349, 17.317], [9.747, 8.521, 21.437], [6.782, 7.836, 15.999], [5.492, 0.605, 11.026], [8.65, 2.756, 22.614], [8.06, 1.607, 19.091], [3.247, 9.487, 19.225], [6.349, 2.234, 15.705], [4.69, 4.811, 14.443], [8.558, 4.198, 13.594], [1.279, 8.363, 18.35], [3.43, 4.599, 19.1], [0.189, 9.652, 21.751]]}, "run_times": ["melt and quench of 2 cells with the learned potential PET-MAD, 64 runs (186 atoms): 3,452 to 8,199 s each on 4 vCPUs (AMD EPYC, Intel Xeon).", "r²SCAN relaxation, 126 runs (186 atoms): 158 to 898 s each on 16 vCPUs (AMD EPYC, Intel Xeon).", "HSE06 single point, 4 runs (186 atoms): 742 to 1,096 s each on 16 vCPUs (AMD EPYC)."]}